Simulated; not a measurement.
{"formula": "KAuSe2", "space_group": "P4/mbm", "property": "lattice thermal conductivity", "of": {"temperature_K": 600}, "method": {"name": "the phonons' Boltzmann equation with three-phonon, four-phonon and isotope scattering, and wave-like tunnelling between branches, on forces from r²SCAN+rVV10", "program": "The DFT code, phono3py 4.13 and FourPhonon 1.3, with our own scripts for the force constants", "known_error": "In our test of r²SCAN near 300 K on 7 crystals with such strongly damped phonons, it was typically a factor of 1.4 from the measured value, and mostly too low."}, "notes": ["The conductivity is a mean over directions, for the perfect lattice as it is at 0 K, whether or not that survives to this temperature.", "The force constants were fitted to the forces in 90 randomly displaced supercells, with Born charges found by perturbation theory with r²SCAN.", "The strongest bonds set the cubic forces' share, which says little of a loosely held atom.", "The carriers' medians are weighted by the heat that each mode carries, and that of the free path needn't be the product of the other two. These medians follow whichever modes still carry the heat, so more scattering can raise them.", "The carriers' speed along a direction is only its part that way, and the figures that name no direction are of the mean.", "Branches are counted from the lowest at each wavevector.", "The phonons' mesh has 1,377 wavevectors, and a listed mode's share of the heat is that of all its equivalent wavevectors together. The modes nearest Γ also stand for the longer waves that the mesh misses, so their shares, and those of the lowest frequencies, depend on the mesh. The four-phonon rates are sampled at random, so the lifetime and share of a mode that is scattered mostly that way can be far off.", "Tunnelling between branches is in the conductivity, and is left out of the shares of the heat and of the medians.", "Wavevectors q are in the reciprocal axes of the conventional cell.", "The values leave out spin–orbit coupling."], "caution": "Some of these results are doubtful; see the notes after them.", "structure": {"cell": {"a": 7.643, "c": 3.679}, "sites": [["K", "2a", 0, 0, 0], ["Au", "2d", 0, 0.5, 0], ["Se", "4h", 0.155, 0.655, 0.5]], "relaxed_in": "r²SCAN+rVV10", "starting_structure": "a measured one from the Crystallography Open Database"}, "values": {"conductivity_W_per_m_K": 1.4, "conductivity_by_axis_W_per_m_K": {"a": 0.43, "b": 0.43, "c": 3.5}, "isotopically_pure_conductivity_W_per_m_K": 1.4, "conductivity_in_100_nm_grains_W_per_m_K": 1.2, "conductivity_by_axis_within_one_100_nm_grain_W_per_m_K": {"a": 0.37, "b": 0.37, "c": 3.0}, "frequency_below_which_heat_is_carried_in_100_nm_grains_cm-1": {"50%": 52, "90%": 86}, "percent_of_heat_by_the_lowest_three_branches_in_100_nm_grains": 39, "lattice_thermal_diffusivity_mm2_per_s": 0.94, "isochoric_heat_capacity_MJ_per_m3_K": 1.53, "heat_carriers": {"median_free_path_nm": 8.5, "median_speed_km_per_s": 1.8, "median_lifetime_ps": 4.2, "percent_of_heat_capacity_that_carries_half_the_heat": 3.2}, "heat_carriers_along_the_best_direction": {"median_speed_km_per_s": 2.0, "median_lifetime_ps": 4.1, "percent_of_heat_capacity_that_carries_half_the_heat": 2.7}, "heat_carriers_along_the_worst_direction": {"median_speed_km_per_s": 0.96, "median_lifetime_ps": 6.7, "percent_of_heat_capacity_that_carries_half_the_heat": 0.62}, "frequency_below_which_heat_is_carried_cm-1": {"50%": 48, "90%": 82}, "percent_of_heat_by_frequency_cm-1": {"0 to 20": 9, "20 to 40": 23, "40 to 60": 31, "60 to 80": 26, "80 to 100": 6, "100 to 120": 2, "over 120": 3}, "percent_of_heat_by_branch": {"1": 10, "2": 14, "3": 18, "4": 9, "5": 19, "6": 13, "7 to 24": 17}, "modes_that_carry_the_most_heat": [{"branch": 3, "at": "q = (0, 0, 1/17)", "equivalent_wavevectors": 2, "frequency_cm-1": 22, "speed_km_per_s": 4.0, "lifetime_ps": 53, "percent_of_heat": 3.6}, {"branch": 3, "at": "q = (1/9, 0, 1/17)", "equivalent_wavevectors": 8, "frequency_cm-1": 23, "speed_km_per_s": 3.7, "lifetime_ps": 14, "percent_of_heat": 2.5}, {"branch": 5, "at": "q = (1/9, 0, 2/17)", "equivalent_wavevectors": 8, "frequency_cm-1": 43, "speed_km_per_s": 3.6, "lifetime_ps": 11, "percent_of_heat": 1.5}, {"branch": 5, "at": "q = (2/9, 1/9, 3/17)", "equivalent_wavevectors": 16, "frequency_cm-1": 62, "speed_km_per_s": 3.1, "lifetime_ps": 6.1, "percent_of_heat": 1.1}, {"branch": 3, "at": "q = (1/9, 0, 0)", "equivalent_wavevectors": 4, "frequency_cm-1": 12, "speed_km_per_s": 2.4, "lifetime_ps": 25, "percent_of_heat": 1.1}, {"branch": 2, "at": "q = (2/9, 1/9, 1/17)", "equivalent_wavevectors": 16, "frequency_cm-1": 21, "speed_km_per_s": 1.9, "lifetime_ps": 16, "percent_of_heat": 1.1}, {"branch": 3, "at": "q = (1/9, 1/9, 1/17)", "equivalent_wavevectors": 8, "frequency_cm-1": 25, "speed_km_per_s": 3.3, "lifetime_ps": 8.2, "percent_of_heat": 1.1}, {"branch": 5, "at": "q = (1/9, 1/9, 2/17)", "equivalent_wavevectors": 8, "frequency_cm-1": 44, "speed_km_per_s": 3.5, "lifetime_ps": 8.6, "percent_of_heat": 1.0}], "heat_capacity_weighted_anharmonic_linewidth_percent_of_frequency": 6.2, "cubic_forces_at_classical_thermal_displacements_percent_of_harmonic": 29, "four_phonon_percent_of_heat_carrying_phonons_scattering": 22, "tunnelling_percent_of_conductivity": 7}, "ground_state": {"method": "r²SCAN+rVV10", "program": "dft", "energy_above_hull_meV_per_atom": 0, "magnetic_order": "none"}, "notes_on_the_results": {"notes": ["The conductivity would be 31% higher without four-phonon scattering, and 4% lower in the relaxation-time approximation.", "Our own correction for the longest sound waves, which phono3py's mesh samples poorly, gives 5% of the conductivity.", "The grains' walls are taken to scatter every phonon. The conductivity in grains includes 0.10 W/(m K) of tunnelling, which was calculated again with the walls' scattering added to the modes' widths. The values by axis within one grain include tunnelling.", "Tunnelling isn't calculated again for the mean values without four-phonon scattering and with one isotope of each element, but is held at 0.10 W/(m K).", "By the fitted force constants, the lowest optical mode at Γ is 24 cm⁻¹, moving the atoms mostly along c, with 56% of its kinetic energy on Au and 44% on Se; and the lowest mode of the waves that double the cell, at X, is 22 cm⁻¹, moving the atoms mostly along c, with 55% of its kinetic energy on Au and 42% on Se. Under 40 cm⁻¹ the fit can be off by tens of cm⁻¹, and can hide a weak instability. A mode can be low because its atoms are heavy, so these shares needn't show which atom is held most loosely.", "At 600 K its phonons are strongly damped. Heat then also shifts their frequencies, which is left out, and can change the value by a third or more.", "A separate calculation of its harmonic spectrum, by frozen waves, found no imaginary mode at its own wavevectors.", "The remaining notes are on the crystal's structure and ground state.", "Learned potentials relaxed some other structures of this formula and put them higher, and DFT didn't calculate them, so one may still be lower.", "At its size, the gap in r²SCAN+rVV10 is typically 20 to 40% too narrow, by our tests, and can be under half the real one."]}, "run_times": {"this_property": ["Drawing of randomly displaced supercells: 1 s on 4 vCPUs (AMD EPYC).", "r²SCAN+rVV10 single point, 80 runs: from 9 s (32 atoms, 2×2×2 k-mesh) to 28 s (40 atoms, 18 k-points) on 16 vCPUs (AMD EPYC), summing to 18 min.", "r²SCAN+rVV10 single point, 14 runs (24 atoms): from 19 s (2×2×2 k-mesh) to 27 s (12 k-points) on 4 vCPUs (AMD EPYC), summing to 5.1 min.", "r²SCAN DFPT permittivity and Born charges with their ground state (8 atoms, 108 k-points, further k-points of its own for the field's response): 33 s on 16 vCPUs (AMD EPYC).", "phono3py and FourPhonon, phonon Boltzmann transport with three-phonon scattering and randomly sampled four-phonon processes, after a fit of force constants to given forces (8 atoms, 1,377 three-phonon q-points): 3.0 min on 16 vCPUs (Intel Xeon).", "Together these used 6.0 vCPU-hours."]}}